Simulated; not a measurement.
{"formula": "CsN3", "space_group": "I4/mcm", "property": "large polarons", "method": {"name": "r²SCAN, by Fröhlich's model and Feynman's solution of it, from the band masses, the Born charges and the vibrations at Γ", "program": "dft", "known_error": "In our tests on six simple semiconductors and halides, the electrons' coupling lay within 20% of the value that follows from measurements in five (listed by Devreese, arXiv:cond-mat/0004497) and was half of it in CuCl (whose measured phonon we took from memory), and holes, edges of d or f bands and compounds of Pb, Bi or Po weren't tested."}, "notes": ["Masses are in electron masses, at the polar phonons' energy from each band edge, and α is the Fröhlich coupling. The model leaves out short-range forces, which can trap a carrier whatever its α.", "Here k is in the reciprocal vectors of the cell that is given.", "The remaining notes are on the crystal's structure and ground state.", "r²SCAN makes azides too stable beside N₂. So an azide can seem stable though the real one would release energy by giving off N₂.", "The gap in r²SCAN is typically 20 to 30% too narrow, by our tests."], "caution": "Some of these results are doubtful; see the notes after them.", "values": {"electron_frohlich_coupling": 6.7, "electron_polaron_binding_meV": null, "electron_polaron_mass_m_e": null, "hole_frohlich_coupling": null, "hole_polaron_binding_meV": null, "hole_polaron_mass_m_e": null, "mean_longitudinal_polar_phonon_meV": 23}, "structure": {"cell": {"a": 6.573, "c": 8.089}, "sites": [["Cs", "4a", 0, 0, 0.25], ["N", "4d", 0, 0.5, 0], ["N", "8h", 0.1267, 0.6267, 0]], "relaxed_in": "r²SCAN", "starting_structure": "a measured one from the Crystallography Open Database"}, "ground_state": {"method": "r²SCAN", "program": "dft", "energy_above_hull_meV_per_atom": 0, "magnetic_order": "none"}, "notes_on_the_results": {"notes": ["ε∞ is 2.54 and ε₀ is 5.69, and 1/ε∞ − 1/ε₀, as a mean over directions, is 0.219. The longitudinal polar modes that screen most lie between 15 and 20 meV.", "Electrons, at the zone-boundary point k = (0, 0, 1): the conductivity mass is 1.2, and α uses ⟨√m⟩² = 1.3. Summed over the polar modes, α is 6.70, and with a mean phonon of 22 meV the length √(ħ/2mω) is 11.4 Å. The polaron is bound by 171 meV, and its mass is 32. With the band's anisotropy, the coupling is taken to add to the polaron's mass as α = 7.84 would in a round band. By direction and band, the masses run from about 0.79 to 4.5 or more, so one mass stands for them only roughly. The polaron's binding and mass count as no value, since so strongly coupled a carrier may well trap itself and hop, which a large polaron's model doesn't describe. Another valley at Γ, 0.09 eV further from the gap, is left out.", "Holes, at the zone-boundary point k = (0, 0, 1): the conductivity mass is 2.1, and α uses ⟨√m⟩² = 2.5. Summed over the polar modes, α is 9.32, and with a mean phonon of 22 meV the length √(ħ/2mω) is 8.2 Å. The polaron is bound by 269 meV, and its mass is 440. With the band's anisotropy, the coupling is taken to add to the polaron's mass as α = 11.28 would in a round band. By direction and band, the masses run from about 1.5 to 14 or more, so one mass stands for them only roughly. The polaron's binding and mass are unsure, since so strongly coupled a carrier may well trap itself and hop, which a large polaron's model doesn't describe. None of these numbers for the holes counts as a value, since in r²SCAN another valley at the zone-boundary point k = (0.5, 0.5, 0), or a flat stretch of the band, lies within 0.05 eV of their edge, and the model leaves that out."]}, "run_times": {"this_property": ["r²SCAN DFPT Γ-point phonons, permittivity and Born charges with their ground state (8 atoms, 75 k-points, further k-points of its own for the field's response): 9 s on 16 vCPUs (AMD EPYC).", "r²SCAN single point with band energies, 7 runs (8 atoms, 75 k-points): from 6 s (bands at 3 k-points) to 12 s (bands at 49 k-points) on 4 vCPUs (Intel Xeon), summing to 58 s.", "Together these used 6.3 vCPU-minutes."]}}